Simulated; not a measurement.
{"title": "Oxidant's insertion, on hydroxylated α-Al₂O₃(0001), with 15.3 bridging OH per nm²: first AlEt₃ monomer binds at O–H and loses Et as C₂H₆; and in this step O₃ enters the grafted atom's bond to Et", "sort": "oxidant's insertion", "process": "Steps of this sort occur in a co-reactant's half-cycle of atomic layer deposition. These molecules and this surface are one of many combinations that were calculated for comparison, and need not be a working process.", "equation": "O–AlEt₂* + O₃ → O–AlEt(OOOEt)*", "notation": "A star marks what is bound to the surface. The atoms before a grafted atom count the surface's hydrogens that its ligands have taken, and it may be bonded to more. Et is ethyl.", "surface": "hydroxylated α-Al₂O₃(0001), with 15.3 bridging OH per nm², carrying the product of O–H* + AlEt₃ → O–AlEt₂* + C₂H₆. Its Al atom is bonded to one O and one OH of the face's own", "molecules": ["AlEt₃, triethylaluminium", "O₃, ozone"], "series": [{"series": "on several surfaces: first AlEt₃ monomer binds at X–H and loses Et as C₂H₆; and in this step O₃ enters the grafted atom's bond to Et", "what_changes": "the surface", "here": "hydroxylated α-Al₂O₃(0001), with 15.3 bridging OH per nm²"}, {"series": "on hydroxylated α-Al₂O₃(0001), with 15.3 bridging OH per nm²: first AlL₃ binds at O–H and loses L as HL; and in this step O₃ enters the grafted atom's bond to L", "what_changes": "the ligand L", "here": "Et"}], "method": {"slab": "The slab was cut from the bulk crystal, with 4 Al–O₃–Al layers, of which the lowest is held. Each outer Al was replaced by three H. Its back is bare and relaxed. The cell has r²SCAN+rVV10's own lattice constants. For this record DFT relaxed all but the 35 held atoms of the slab's 168 (Al₅₀C₄H₃₀O₈₄), in a periodic cell of 12.58 by 12.58 Å at 120° (1.37 nm²) that is 25 Å high.", "dft": "Plane-wave PAW DFT in our DFT code, with a cutoff of 540 eV (around which the plane waves fade out), the Γ point alone, Gaussian smearing of 0.01 eV and a dipole correction. Each gas is one molecule in a box, at the same cutoff. Structures were converged on r²SCAN+rVV10's own forces, to 0.03 eV/Å unless a doubt says otherwise, by our optimiser, in which a learned potential only chooses the next point. Each energy is then a single point with a search for lower electronic states, magnetic ones included. The values in HSE06-D3(BJ), rev-vdW-DF2, RPBE and ωB97M-V are such single points on r²SCAN+rVV10's structures, and not those methods' own minima or saddles. RPBE has no dispersion term, so can put a state that dispersion binds, as it does a large adsorbed molecule, far too high.", "search": "Paths were searched with the potential PET-MAD (PET-MAD-S 1.6, learned from r²SCAN without spin), with D3(BJ) added. From 2 choices of reacting atoms it relaxed 383 poses with the bonds half made, tried to climb from 63 of them to saddles, and drove the bonds from 30 other starts, and found 37 paths, repeats included. A second learned potential made 144 further searches for saddles and relaxed 200 poses of the adsorbed gas. 4 of the lowest paths were then tried in DFT. A path, or another reaction altogether, may exist.", "zero_point_terms": "They are harmonic, from the vibrations of 17 atoms at and around the reacting bonds, with all the others held. Each is for r²SCAN+rVV10's own states, and needn't suit a method whose value is between others."}, "known_errors": ["This sort of step hasn't been checked against measurements. Where 17 of our saddles' energies from the gas were set against experiments, mostly for small molecules on silicon and metals, r²SCAN+rVV10 was off by 0.38 eV on average (70% of their mean size), and too low in 16. On the same structures the error was 0.30 eV (55%) in rev-vdW-DF2, 0.28 eV (51%) in RPBE.", "In 97 random steps of this kind, searched with one potential, a second search with twice the tries found a path more than 0.1 eV lower, or one with no barrier, in 16, where barriers averaged 0.9 eV. Three slower ones hadn't ended, and neither search can find a mechanism that wasn't among its routes.", "On our structures, mostly of non-metals, VASP's single points repeated 133 of r²SCAN+rVV10's barriers to 0.008 eV on average (1% of their mean size), and 159 reaction energies to 0.012 eV (1%). A finer k-mesh moved such values by under 0.01 eV on average (under 1%), and by 0.17 eV at most.", "Energies are electronic ones, extrapolated to no smearing, with no zero-point, thermal or entropy terms and no spin–orbit coupling. They hold for this slab and coverage, and the slab's size wasn't varied for this case."], "doubts": ["Ozone is partly a diradical, which one determinant describes poorly, so its barriers are less sure than the others'.", "Some of these results are doubtful; see the notes after them."], "reacting_bonds": {"where_the_product's_search_began": "with an end oxygen going to each atom", "bonds_to_form": ["Al154–O169", "C163–O171"], "bonds_to_break": ["Al154–C163"]}, "outcome": "No path for this step was found, so the barrier is unknown. One search ended thus: “The search hadn't ended after 540 DFT calculations.” The product is the lowest that a separate search with the potential found, relaxed by DFT.", "values": [{"quantity": "barrier", "definition": "No path was found.", "eV": null}, {"quantity": "adsorption energy, with the surface already a radical", "definition": "The energy of the adsorbed complex less that of the reactants apart. In that state the surface already has unpaired spins, so the gas isn't merely adsorbed. Only places near the reacting sites were searched.", "eV": {"r²SCAN+rVV10": -1.8, "HSE06-D3(BJ)": -1.48, "rev-vdW-DF2": -1.32, "RPBE": -0.71, "ωB97M-V": -1.59}, "agreement": "The slab's 4 methods with dispersion agree on the sign, and span 0.48 eV, or 27% of r²SCAN+rVV10's value. RPBE, without dispersion, has the same sign as r²SCAN+rVV10.", "zero_point_term_to_add_eV": {"r²SCAN+rVV10": 0.0}}, {"quantity": "reaction energy", "definition": "The energy of the surface after the step less that of the reactants apart. It's negative where the step releases energy.", "eV": {"r²SCAN+rVV10": -4.06, "HSE06-D3(BJ)": -3.95, "rev-vdW-DF2": -3.71, "RPBE": -2.96, "ωB97M-V": -4.25}, "agreement": "The slab's 4 methods with dispersion agree on the sign, and span 0.54 eV, or 13% of r²SCAN+rVV10's value. RPBE, without dispersion, has the same sign as r²SCAN+rVV10.", "zero_point_term_to_add_eV": {"r²SCAN+rVV10": 0.16}}], "states": {"about": "All of these are r²SCAN+rVV10's, unless a key names another method. An atom's number is its place in the cell, and a bonded neighbour is any atom within about 1.3 times the sum of the covalent radii, which at a saddle can be a mere contact. Energies count from the surface before the step, with any arriving gas far away. Atoms' moments are Hirshfeld's. A slab's gap and edges are those of the whole thin slab at its k-points, surface states and underside included, so they aren't the material's own. Where a molecule has no bound empty level, its LUMO is a state of its box. The dipole is the whole cell's, and is positive where its positive end is on top.", "in_order": [{"state": "the surface before the step", "is": "a minimum", "lengths_Å": {"Al154–C163": 2.0}, "bonded_neighbours_Å": {"Al154": "O114 1.78, O128 1.89, C163 2.00, C156 2.01", "C163": "H167 1.10, H168 1.10, C162 1.54, Al154 2.00"}, "bader_charges_e": {"Al154": 2.47, "C163": -0.64}, "gap_eV": {"r²SCAN+rVV10": 4.56, "HSE06-D3(BJ)": 5.11}, "band_edges_from_the_vacuum_eV": {"r²SCAN+rVV10": {"highest_filled": -5.44, "lowest_empty": -0.88}, "HSE06-D3(BJ)": {"highest_filled": -6.03, "lowest_empty": -0.92}}, "dipole_e_Å": 0.39}, {"state": "the arriving gas", "is": "a molecule of O₃", "bonded_neighbours_Å": {"O169": "O170 1.27", "O171": "O170 1.27"}, "bader_charges_e": {"O169": -0.1, "O171": -0.1}, "moments_muB": {"molecule": 0.0, "O169": 0.34, "O171": -0.34}, "homo_lumo_gap_eV": {"r²SCAN+rVV10": 2.37, "HSE06-D3(BJ)": 4.42}}, {"state": "the adsorbed complex", "is": "a minimum off the path, the lowest that was found with the gas whole, which may lie at another site", "energy_eV": -1.8, "lengths_Å": {"O169–Al154": 1.86, "O170–Al154": 2.8}, "bonded_neighbours_Å": {"Al154": "O114 1.76, O169 1.86, O121 1.93, C163 1.99", "O169": "O170 1.45, Al154 1.86", "O170": "O171 1.27, O169 1.45"}, "bader_charges_e": {"Al154": 2.49, "O169": -0.74, "O170": 0.07, "sum over the atoms from the gas": -0.9}, "moments_muB": {"cell": 0.0, "C156": 0.63, "O171": -0.48, "O170": -0.39}, "gap_eV": {"r²SCAN+rVV10": 1.73, "HSE06-D3(BJ)": 2.89}, "dipole_e_Å": 0.24, "other_bonds_since_the_reactants": "O121–Al154 formed, and O128–Al154 and Al154–C156 parted"}, {"state": "the surface after the step", "is": "a minimum", "energy_eV": -4.06, "lengths_Å": {"Al154–O169": 1.81, "C163–O171": 1.44, "Al154–C163": 4.42}, "bonded_neighbours_Å": {"Al154": "O114 1.76, O169 1.81, O128 1.85, C156 1.98", "C163": "H167 1.09, H168 1.10, O171 1.44, C162 1.51", "O169": "O170 1.44, Al154 1.81", "O171": "C163 1.44, O170 1.44"}, "bader_charges_e": {"Al154": 2.51, "C163": 0.49, "O169": -0.79, "O171": -0.59, "sum over the atoms from the gas": -1.46}, "gap_eV": {"r²SCAN+rVV10": 4.82, "HSE06-D3(BJ)": 5.87}, "band_edges_from_the_vacuum_eV": {"r²SCAN+rVV10": {"highest_filled": -5.95, "lowest_empty": -1.14}, "HSE06-D3(BJ)": {"highest_filled": -6.74, "lowest_empty": -0.87}}, "dipole_e_Å": 0.4}]}, "structures": {"about": "Positions in Å of the reacting groups and the atoms that hold them, with the vacuum along +z. The slab is periodic in its plane, so two bonded atoms may be printed a cell apart. The minima and saddles are r²SCAN+rVV10's.", "the surface before the step": "O114 1.69 6.56 12.68; O128 3.33 4.62 12.83; Al154 2.44 5.73 14.06; C156 1.14 4.82 15.31; C162 3.38 7.95 15.80; C163 3.76 6.54 15.32; H167 3.77 5.87 16.19; H168 4.81 6.54 14.98", "the surface after the step": "O114 1.70 6.55 12.69; O128 3.35 4.61 12.80; Al154 2.46 5.67 14.02; C156 1.29 4.80 15.37; C162 7.75 5.03 15.80; C163 6.49 5.87 15.83; H167 6.30 6.27 16.83; H168 6.51 6.69 15.10; O169 3.76 6.54 14.92; O170 4.17 5.58 15.91; O171 5.41 4.97 15.50"}, "notes_on_the_results": {"doubts": ["In the adsorbed complex the surface's own atoms have moments of 1.0 μB in all, where they had almost none. So an electron has already passed, or a bond has opened, and any value that counts from that state isn't from the unreacted gas.", "One of the potential's lowest adsorbed complexes reacted as DFT relaxed it, by this step or another, so there may be a way with no barrier, or a deeper well before the saddle."]}, "run_times": ["search for the lowest product with the learned potential PET-MAD and D3(BJ), 2 runs (171 to 176 atoms): 635 to 1,198 s each on 16 vCPUs (AMD EPYC).", "first guesses at the step's saddles with the learned potential PET-MAD and D3(BJ), 3 runs (171 to 176 atoms): 559 to 1,039 s each on 16 vCPUs (AMD EPYC).", "relaxations with a learned potential, and not DFT, 4 runs (168 to 171 atoms): 18 to 58 s each on one shared H100.", "checks of the proposed structures with the learned potential PET-MAD and D3(BJ), 4 runs (171 to 176 atoms): 27 to 484 s each on 8 vCPUs (AMD EPYC).", "r²SCAN+rVV10 relaxation in our DFT code, with the learned potential PET-MAD choosing the steps, 15 runs (154 to 171 atoms): 35 to 2,314 s each on 16 vCPUs (AMD EPYC, Intel Xeon).", "r²SCAN+rVV10 single point in our DFT code, with a search for lower electronic states, 15 runs (154 to 171 atoms): 39 to 647 s each on 16 vCPUs (AMD EPYC, Intel Xeon, Intel Xeon 6975P-C, Intel Xeon Platinum 8259CL).", "r²SCAN+rVV10 relaxation of a molecule in our DFT code, with the learned potential PET-MAD choosing the steps, 3 runs (3 to 22 atoms): 18 to 64 s each on 8 vCPUs (AMD EPYC).", "r²SCAN+rVV10 single point of a molecule in our DFT code, with a search for lower electronic states, 3 runs (3 to 22 atoms): 31 to 55 s each on 8 vCPUs (AMD EPYC).", "search for the step's paths with the learned potential PET-MAD and D3(BJ), 2 runs (171 atoms): 9,275 to 13,884 s each on 16 vCPUs (AMD EPYC).", "searches for saddles and their ends with a learned potential, and not DFT, 6 runs (171 atoms): 25 to 381 s each on one shared H100.", "turning groups about their bonds, with no energies, 2 runs: 3 to 4 s each on 4 vCPUs (AMD EPYC).", "r²SCAN+rVV10 search for saddles and their ends in our DFT code, with the learned potential PET-MAD choosing the steps, 2 runs (171 atoms): 30,147 to 30,234 s each on 16 vCPUs (Intel Xeon).", "rev-vdW-DF2 single point of a molecule in our DFT code, with a search for lower electronic states (3 atoms): 19 s on 8 vCPUs (AMD EPYC).", "RPBE single point of a molecule in our DFT code, with a search for lower electronic states (3 atoms): 10 s on 8 vCPUs (AMD EPYC).", "HSE06-D3(BJ) single point of a molecule in our DFT code, with a search for lower electronic states (3 atoms): 12 s on 8 vCPUs (AMD EPYC).", "ωB97M-V single point of a molecule in our DFT code, with a search for lower electronic states (3 atoms): 31 s on 8 vCPUs (AMD EPYC).", "rev-vdW-DF2 single point in our DFT code, with a search for lower electronic states, 4 runs (168 to 171 atoms): 61 to 777 s each on 16 vCPUs (Intel Xeon).", "RPBE single point in our DFT code, with a search for lower electronic states, 4 runs (168 to 171 atoms): 38 to 196 s each on 16 vCPUs (AMD EPYC, Intel Xeon, Intel Xeon 6975P-C).", "HSE06-D3(BJ) single point in our DFT code, with a search for lower electronic states (168 atoms): 19 s on one H200.", "ωB97M-V single point in our DFT code, with a search for lower electronic states (168 atoms): 27 s on one H200.", "HSE06-D3(BJ) single point in our DFT code, with a search for lower electronic states, 3 runs (171 atoms): 17 to 66 s each on one H100.", "ωB97M-V single point in our DFT code, with a search for lower electronic states, 2 runs (171 atoms): 33 to 36 s each on one H100.", "r²SCAN+rVV10 force constants by finite differences in our DFT code, 4 runs (168 to 171 atoms): 826 to 3,886 s each on 16 vCPUs (AMD EPYC, Intel Xeon).", "r²SCAN+rVV10 force constants by finite differences in our DFT code (3 atoms): 103 s on 8 vCPUs (AMD EPYC)."]}